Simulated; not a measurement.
{"formula": "Zr2NbGe6", "space_group": "C222", "property": "optical response and colour of a metal", "method": {"name": "r²SCAN", "program": "dft", "known_error": "In our tests on 21 metals, its reflectance near 633 nm missed the measured one by 4 percentage points in the median, but by 19 to 28 in copper, TiN and AuAl₂, and in an earlier test by 38 in VN."}, "notes": ["The spectrum is that of independent particles, without local fields or spin–orbit coupling. The free electrons' damping isn't calculated, but taken as 0.1 eV. The transitions between bands are smeared by 0.1 eV, and their lifetimes, which would smooth peaks and dips, are left out.", "A reflectance is a flat surface's at normal incidence, and the colour is that of its mirror reflection in daylight. They and ε are means over polarisations. The film is free-standing and has that mean ε, and the sunlight is AM1.5G. The sphere is far smaller than the wavelength, and a value for a range is a mean over photon energy.", "The lowest plasmon is taken as the first energy at which ε₁ rises through zero with an ε₂ under 2, or under 5 if that zero is sharp. The strongest peak of energy loss can lie far higher. Over 8 eV ε₁ often grazes zero, so the plasmon can be many eV wide, and another zero could have counted. Its energy hasn't been tested against measurement."], "values": {"unscreened_plasma_energy_of_free_electrons_eV": 4.34, "least_unscreened_plasma_energy_over_polarisations_eV": 4.13, "polarisation_of_plasmon_and_onset": "none, as they are those of the mean ε", "lowest_plasmon_eV": 18.28, "interband_onset_eV": null, "reflectance_percent": {"450 nm": 58, "550 nm": 57, "633 nm": 56, "650 nm": 57}, "permittivity_at_633_nm": {"ε1": 5.9, "ε2": 28}, "interband_ε2": {"0.5 eV": 43, "0.75 eV": 32, "1 eV": 32, "1.25 eV": 30, "1.5 eV": 31, "2 eV": 27, "3 eV": 20, "5 eV": 15}, "colour_CIELAB": {"L*": 80, "a*": 0, "b*": -1, "C*": 1}, "sunlight_absorbed_by_an_opaque_piece_percent": 42, "daylight_through_a_10_nm_film_percent": 15, "width_of_hyperbolic_range_eV": 0.0, "absorption_of_a_small_sphere_in_water_um2_per_um3": {"400 to 700 nm": 9.8, "700 to 1350 nm": 3.8}, "mean_interband_ε2_from_800_to_2500_nm": 32}, "structure": {"cell": {"a": 5.079, "b": 8.847, "c": 6.97}, "sites": [["Zr", "4k", 0.25, 0.25, 0.6661], ["Nb", "2a", 0, 0, 0], ["Ge", "4g", 0, 0.3343, 0], ["Ge", "8l", 0.2439, 0.42, 0.3278]], "relaxed_in": "r²SCAN", "starting_structure": "a calculated one from the Alexandria database"}, "ground_state": {"method": "r²SCAN", "program": "dft", "energy_above_hull_meV_per_atom": 82, "magnetic_order": "none"}, "notes_on_the_results": {"notes": ["The free electrons' plasma energy is 4.34 eV (4.4 along a, 4.5 along b and 4.1 along c). The mean ε₁ first rises through zero at 0.80 eV, but with an ε₂ of 36 that is too damped to count as a plasmon. The lowest zero that is sharp, or has little loss, is the plasmon at 18.28 eV.", "The mean ε₂ of the transitions between bands is already over 1 at 0.3 eV, the lowest energy that is looked at, so no onset is given. A clear window, in which it stays under 1 just above the plasmon, is looked for only where the plasmon lies under 5 eV.", "At 633 nm, depending on the polarisation, it reflects 58% along a, 59% along b and 52% along c, a contrast of 7 points.", "The absorption of a small sphere of it in water has no strong, clear peak between 0.5 and 5 eV, but rises to 35 μm² per μm³ by 5 eV. The sphere's plasmon needs ε₁ near −3.5 and a small ε₂.", "From 2.31 eV to 3.65 eV, ε₁ is negative for one polarisation and positive for another, and that is the widest of several such stretches. But to count as hyperbolic it has to be larger in size than ε₂ in both, and no such range is 0.05 eV wide. Within that stretch it comes nearest at 3.20 eV, where ε is −3.0 + 18i along a, −3.8 + 16i along b and 6.3 + 22i along c."]}, "run_times": {"this_property": ["r²SCAN single point with independent-particle optics (9 atoms, 400 k-points, 200-point k-mesh for the optics, 124 bands, k·p interpolation between the k-points): 1.9 min on 4 vCPUs (AMD EPYC)."]}}